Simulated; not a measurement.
{"formula": "Sc8Ga2Sn", "space_group": "C2/m", "property": "relaxed structure and formation energy", "method": {"name": "r²SCAN", "program": "dft", "known_error": "On alloys and other crystals with few anions or none in our tests, it missed measured formation enthalpies by 0.05 eV per atom and volumes by 1.5% on average. Its competing phases and elements may have used any of our builds. Put on one zero, their energies agreed within 0.13 meV per atom in nine of ten, but about one magnetic run in fifty ended in another state."}, "notes": ["The values with spin–orbit coupling rest on a further run, with no atom moved and the spins started along c. All the others leave it out.", "The hull is built from a list of measured and predicted phases of these elements, in the same method. Most of those were relaxed by a learned potential and then loosely by DFT, which in a few left the potential's cell as it was.", "In our tests the cohesive energies of 22 transition metals missed by 0.4 eV per atom on average, and a compound carries its elements' errors in proportion.", "The states at the Fermi level are averaged over about 0.1 eV.", "A label such as Sc1 counts that element's sites, in the structure's order.", "The formation energy is relative to hcp Sc (ferromagnetic in r²SCAN, unlike the real metal; the moments lower that metal by about 40 meV per Sc atom), α-Ga and grey Sn.", "Our list of phases has no other structure of this formula, so none was compared.", "r²SCAN puts grey tin, the reference for Sn, about 0.1 eV per atom too far below white tin, the metal (against the real difference in Mehl et al., arXiv:2010.07168). So a metal's formation energy can be about 0.1 eV too high for each Sn atom, as our fit to measured intermetallics also finds, with a wide scatter. That changes its energy above the hull only where elemental Sn is a competing phase."], "caution": "Some of these results are doubtful; see the notes after them.", "values": {"formation_energy_eV_per_atom": -0.42, "energy_above_hull_meV_per_atom": 61, "cohesive_energy_eV_per_atom": 4.16, "band_gap_eV": 0.0, "states_at_fermi_level_per_eV_per_atom": 0.86, "unenhanced_sommerfeld_coefficient_mJ_per_K2_per_mol_of_atoms": 2.03, "density_g_per_cm3": 4.26, "volume_Å3_per_atom": 21.9, "magnetic_order": "ferromagnetic", "kind_of_order_is_decided_in_this_method": false, "net_moment_μB_per_formula_unit": 3.46, "formation_energy_with_spin_orbit_eV_per_atom": -0.42, "band_gap_with_spin_orbit_eV": 0.0, "states_at_fermi_level_with_spin_orbit_per_eV_per_atom": 0.86, "dimensions_of_bonding": 3, "is_polar": false, "nearest_neighbours_Å": {"Sc–Ga": 2.79, "Sc–Sn": 3.07}, "neighbours": {"Sc1": "3 Ga (2 at 2.79 and 1 at 3.52 Å), 9 Sc at 3.08 to 3.57 Å and 1 Sn at 3.10 Å", "Sc2": "3 Ga (1 at 2.79 and 2 at 3.20 Å), 8 Sc at 3.01 to 3.32 Å and 1 Sn at 3.07 Å [distorted cuboctahedron]", "Sc3": "3 Ga (1 at 2.94 and 2 at 2.96 Å), 8 Sc at 3.18 to 3.35 Å and 2 Sn at 3.32 Å", "Sc4": "1 Ga at 2.90 Å, 9 Sc at 3.08 to 3.57 Å and 2 Sn at 3.21 Å", "Ga": "11 Sc at 2.79 to 3.59 Å", "Sn": "12 Sc at 3.07 to 3.32 Å [cuboctahedron]"}, "lowest_mixture_of_other_formulas": [{"formula": "Sc2Ga", "space_group": "P6_3/mmc", "share_of_atoms": 0.545, "formation_energy_eV_per_atom": -0.543, "structure_is_by_analogy": true}, {"formula": "Sc3Sn", "space_group": "P6_3/mmc", "share_of_atoms": 0.364, "formation_energy_eV_per_atom": -0.509, "structure_is_from": "the Materials Project"}, {"formula": "Sc", "share_of_atoms": 0.091}], "energy_above_that_mixture_meV_per_atom": 61}, "structure": {"cell": {"a": 15.568, "b": 4.604, "c": 7.494, "beta": 116.24}, "sites": [["Sc", "4i", 0.1038, 0, 0.4613], ["Sc", "4i", 0.1807, 0, 0.9336], ["Sc", "4i", 0.3346, 0, 0.7621], ["Sc", "4i", 0.4634, 0, 0.2576], ["Ga", "4i", 0.2989, 0, 0.3425], ["Sn", "2a", 0, 0, 0]], "relaxed_in": "r²SCAN", "before_relaxation": {"source": "a calculated one from the Alexandria database", "space_group": "C2/m", "cell": {"a": 15.528, "b": 4.57, "c": 7.456, "beta": 114.14}, "sites": [["Sc", "4i", 0.1019, 0, 0.4592], ["Sc", "4i", 0.1813, 0, 0.9379], ["Sc", "4i", 0.339, 0, 0.7713], ["Sc", "4i", 0.4524, 0, 0.2691], ["Ga", "4i", 0.2873, 0, 0.3448], ["Sn", "2a", 0, 0, 0]]}}, "notes_on_the_results": {"notes": ["DFT reaches this structure both by itself and after a learned potential has taken the relaxation's first steps. No distortion of lower symmetry was looked for, except any that an order of spins or orbitals brings, so the crystal may be unstable against one.", "Another state ties with parallel spins, which are shown by convention.", "The magnetic order is undecided, since the lowest states are too close to rank with confidence. DFT often gives a metal weak moments that the real one lacks, so this one's may not be real."]}, "run_times": {"relaxation_and_ground_state": ["The learned potential PET-MAD, first guess at the structure, which DFT may not use (11 atoms): 13 s on 4 vCPUs (AMD EPYC).", "r²SCAN single point, 3 runs (11 atoms): from 14 s (135 k-points, light settings) to 26 s (45 k-points, spin-polarised) on 4 vCPUs (AMD EPYC), summing to 63 s.", "r²SCAN single point, 45 runs (spin-polarised): from 10 s (11 atoms, 135 k-points, light settings) to 1.7 min (22 atoms, 96 k-points, light settings) on 16 vCPUs (AMD EPYC), summing to 27 min.", "r²SCAN relaxation, 3 runs (spin-polarised): from 30 s (11 atoms, 72 k-points, 8 steps) to 64 s (22 atoms, 120 k-points, 6 steps) on 16 vCPUs (AMD EPYC), summing to 2.4 min.", "r²SCAN single point, 3 runs (11 atoms, 135 k-points, spin-polarised, light settings): 75 s to 1.8 min each on 16 vCPUs (AMD EPYC), summing to 4.9 min.", "r²SCAN single point with band energies (11 atoms, 432 k-points, bands at 278 k-points, spin-polarised): 56 s on 16 vCPUs (AMD EPYC).", "r²SCAN single point with density of states (11 atoms, 80 k-points, 640-point k-mesh for the density of states, spin-polarised): 22 s on 16 vCPUs (AMD EPYC).", "r²SCAN+SOC single point with density of states (11 atoms, 80 k-points, 640-point k-mesh for the density of states): 74 s on 16 vCPUs (AMD EPYC).", "Together these used 9.8 vCPU-hours."]}}